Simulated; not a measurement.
{"formula": "Pb2ZrTiO6", "space_group": "R3m", "property": "point defect", "of": {"defect": "O vacancy", "site": ["O", "9b", 0.1667, 0.8333, 0.2936]}, "method": {"name": "HSE06 supercell at one k-point, with the atoms relaxed from where r²SCAN left them after a search in PBEsol, and corrected for its size, with r²SCAN's changes of energy in a larger supercell of 130 atoms", "program": "VASP 6.6.1, with our DFT code for the band gap and the permittivities, and pydefect 0.10.1 for the correction", "known_error": "Seven anion vacancies' levels were 0.5 eV from measured ones on average; those tests had no larger supercell and no relaxation in the hybrid."}, "notes": ["An element's sites are numbered in the order in which the structure lists them.", "In such a compound of Pb and Ti, HSE06's gap may be too wide as well as too narrow, and the levels' depths err with it.", "The remaining notes are on the crystal's structure and ground state.", "In a wide-gap oxide of Ti, V, Nb, Ta, Mo or W, the gap in r²SCAN is typically 0 to 15% below the measured edge of absorption, by our tests."], "caution": "Some of these results are doubtful; see the notes after them.", "values": {"host_band_gap_eV": 3.9, "stable_charges": [2, 0], "further_charges_may_be_stable": true, "transition_levels": [{"charges": "+2/0", "above_valence_band_eV": 2.82, "below_conduction_band_eV": 1.09}]}, "structure": {"cell": {"a": 5.735, "c": 14.245}, "sites": [["Pb", "3a", 0, 0, 0], ["Pb", "3a", 0, 0, 0.4975], ["Zr", "3a", 0, 0, 0.7296], ["Ti", "3a", 0, 0, 0.2297], ["O", "9b", 0.1667, 0.8333, 0.2936], ["O", "9b", 0.1768, 0.8232, 0.7987]], "relaxed_in": "r²SCAN", "starting_structure": "a calculated one from the Materials Project"}, "ground_state": {"method": "r²SCAN", "program": "our DFT code", "energy_above_hull_meV_per_atom": 31, "magnetic_order": "none"}, "notes_on_the_results": {"notes": ["Charges from +2 to 0 were calculated, in a supercell of 60 atoms whose images lie 10.0 Å apart. There, at one mean-value k-point, away from Γ, VASP relaxed 13 defect structures with PBEsol, and then, with r²SCAN, the best at each charge that the defect held. A relaxation stops, often at its first step in the second functional, once it is predicted to gain under 4 meV more in the first or 8 meV in the second, and that gain is counted. One that runs out of steps may have up to 50 meV left. The size correction (after Kumagai and Oba) uses a static permittivity of 30 to 171 by axis. Each of two sites of O had its own search through the charges. The numbers here are for the site O1, on which the defect costs least in r²SCAN, to within 0.1 eV, in mid-gap.", "VASP then relaxed the perfect cell and three of the defect's structures in HSE06, on the same lattice. The perfect cell's atoms moved by up to 0.03 Å, which gained 0.04 eV, and the defect's structures were given the same moves beforehand. The valence-band top is the perfect cell's highest level, moved by r²SCAN's step from its k-point to the true top. The gap of 3.90 eV is HSE06's by our DFT code on r²SCAN's structure, plus the 0.02 eV by which relaxing widened it at the cell's k-point. These values leave out spin–orbit coupling, which narrows the ground state's gap by 0.04 eV.", "With r²SCAN, VASP also relaxed the states that are stable or nearly so in a larger supercell, of 130 atoms whose images lie 12.8 Å apart, and corrected them likewise. That changed their energies by +0.13 eV at +2, +0.04 eV at +1 and +0.02 eV at 0. HSE06 wasn't run in that cell, and its energies at those charges are given the same changes.", "As the Fermi level rises through the gap, the defect's charge goes from +2 to 0. (+2/0) lies 2.82 eV above the valence-band top and 1.09 eV below the conduction-band bottom. It takes more than one electron at once (negative U), and there the charge +1 lies 0.15 eV higher. No negative state was found to be stable in the gap.", "Counting from the valence-band top, the study from r²SCAN's energies, in HSE06's gap of 3.88 eV on r²SCAN's structure, has (+2/0) at 2.82 eV.", "At a charge of +2, its nearest Ti (at first 1.88 Å away) moves about 0.35 Å outwards, and its nearest Zr (at first 2.22 Å away) moves about 0.15 Å outwards. At a charge of 0, its nearest Ti (at first 1.88 Å away) moves about 0.25 Å outwards, and its nearest Zr (at first 2.22 Å away) moves about 0.1 Å outwards.", "The defect's own relaxation in HSE06 gained 0.05 eV at +2, 0.05 eV at +1 and 0.02 eV at 0.", "The following capture's numbers are only for information, and aren't settled, since one of its two states isn't counted as stable. At a charge of 0 the defect can capture a hole from the valence-band top, which frees 2.67 eV. The atoms then move, by 6.0 amu^½ Å in mass-weighted distance, and give 0.73 eV to phonons, so the emission peaks at 1.94 eV. Of that relaxation, 0.31 eV is the correction for the cell's size, mostly for the ions' polarisation beyond it. The motion and its forces are only those within the cell. By the forces that set off that motion, the phonons' mean energy is 47 meV, and so the Huang–Rhys factor is 15. That makes the band 0.44 eV wide at half its height in the cold, and 0.51 eV at 300 K. The two states' parabolas cross 1.3 eV up, which is the classical barrier to capture without light. Any error in HSE06's gap passes into these energies. This capture is at the level (+1/0), 2.67 eV above the valence-band top and 1.23 eV below the conduction-band bottom. That isn't among the levels above, since the state at a charge of +1 misses being stable by 0.15 eV where it comes nearest. In that state, with one unpaired electron and 48% of the atoms' spin on one Ti and one Pb, its nearest Ti (at first 1.88 Å away) moves about 0.3 Å outwards, and its nearest Zr (at first 2.22 Å away) moves about 0.15 Å outwards.", "No run was made at a negative charge, since the search stops where PBEsol shows no level of the defect's own for more electrons, so such a state isn't ruled out.", "The levels on the other site are only for information, and are from r²SCAN's energies in the first supercell, counted from HSE06's valence-band top. On O2 it costs 0.01 eV more in mid-gap, and has (+2/0) at 2.87 eV.", "The remaining notes are on the crystal's structure and ground state.", "Another structure of this formula, one from the Materials Project in space group P4mm, lies 10 meV per atom below the crystal."]}, "run_times": {"this_property": ["Our DFT code, r²SCAN single point (10 atoms, 4×4×4 k-mesh): 6 s on 4 vCPUs (AMD EPYC).", "Our DFT code, HSE06 single point with band energies (10 atoms, 50 k-points, bands at 3 k-points): 34 s on 16 vCPUs (AMD EPYC).", "Our DFT code, r²SCAN single point with band energies (10 atoms, 5×5×5 k-mesh, bands at 4 k-points): 7 s on 4 vCPUs (AMD EPYC).", "Our DFT code, r²SCAN DFPT Γ-point phonons, permittivity and Born charges with their ground state (10 atoms, 4×4×4 k-mesh, 4×4×4 k-mesh for the density and further k-points of its own for the field's response): 17 s on 16 vCPUs (AMD EPYC).", "Our DFT code, r²SCAN DFPT Γ-point phonons with their ground state (10 atoms, 320 k-points): 36 s on 16 vCPUs (AMD EPYC).", "pydefect, finite-size charge corrections, 18 runs: 2 to 3 s each on 4 vCPUs (AMD EPYC), summing to 47 s.", "Its runs, timed or not, include those on the perfect crystal, and the semilocal search for the defect's structures."]}}